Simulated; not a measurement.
{"formula": "LiGaVO4", "space_group": "C2/m", "property": "magnetic ground state among collinear orders", "method": {"name": "r²SCAN+U (U = 1 eV on V)", "program": "dft", "known_error": "On oxides and halides with a U in our tests, it told rightly whether a magnet has a net moment or is an antiferromagnet in 158 of 184, missed measured ordered moments by 0.3 μB on average, and gave an order to 10 of 11 that really have none. Its competing phases and elements may have used any of our builds. Put on one zero, their energies agreed within 0.13 meV per atom in nine of ten, but about one magnetic run in fifty ended in another state."}, "notes": ["The moments are spins alone, and a site's is that within a sphere whose radius is about 0.4 of its atom's shortest bond.", "A label such as V1 counts that element's sites, in the structure's order.", "A U can give moments to a compound with one d electron that really has none, as it does the metal SrVO₃, and VO₂, whose ions really pair."], "caution": "Some of these results are doubtful; see the notes after them.", "structure": {"cell": {"a": 10.131, "b": 5.852, "c": 5.85, "beta": 125.16}, "sites": [["Li", "4i", 0.3703, 0, 0.6167], ["Ga", "4e", 0.25, 0.25, 0], ["V", "2a", 0, 0, 0], ["V", "2c", 0, 0, 0.5], ["O", "4i", 0.2273, 0, 0.7455], ["O", "4i", 0.2378, 0, 0.2067], ["O", "8j", 0.0071, 0.2212, 0.7628]], "relaxed_in": "r²SCAN+U (U = 1 eV on V)", "starting_structure": "a calculated one from the Alexandria database"}, "values": {"magnetic_order": "ferromagnetic", "kind_of_order_is_decided_in_this_method": false, "net_moment_μB_per_formula_unit": 1.0, "magnetisation_T": 0.16, "site_moments_μB": {"V1": 0.82, "V2": 0.81}, "list_of_orders": [{"order": "spins opposed in half of the V1–V2 pairs at 2.92 Å, half at 5.07 Å and 2/3 of the V1–V1 pairs at 5.85 Å", "energy_meV_per_magnetic_atom": -0.2}, {"order": "spins opposed in half of the V1–V2 pairs at 2.92 Å, half at 5.07 Å and half of the V1–V1 pairs at 5.85 Å", "energy_meV_per_magnetic_atom": -0.2}, {"order": "parallel spins", "energy_meV_per_magnetic_atom": 0}, {"order": "spins opposed in all of the V1–V2 pairs at 2.92 Å, none at 5.07 Å and 2/3 of the V1–V1 pairs at 5.85 Å", "energy_meV_per_magnetic_atom": 1.0}]}, "ground_state": {"method": "r²SCAN+U", "program": "dft", "energy_above_hull_meV_per_atom": 74}, "notes_on_the_results": {"notes": ["By their coarse meshes of k-points, the list's energies can be several meV off.", "The magnetic order is undecided, since the lowest states are too close to rank with confidence. One of them has opposed spins and no net moment, and the values are for another.", "No state is clearly lower than this one, of those found from 11 collinear starts. The list's distances and energies, per V, are from rougher runs with fewer k-points, on the structure relaxed from parallel spins. With the two compared states relaxed and with the full k-points, the best other state lies 0.3 meV per V lower. That is so slight that parallel spins are shown by convention. The best other state turns over less often than the simplest orders do, as with two layers up and two down, or unevenly, as with one spin in four. Against parallel spins, the lowest of the simplest lies at +0.9 meV per V with the full k-points. The gap depends on the order: in r²SCAN+U and on the same k-points, another state, with opposed spins and no net moment, has a gap that is 0.30 eV wider. The list leaves out further states, from +0.9 up.", "The electrons with a U may settle in several states, and this is the lowest that a search found in this cell."]}}